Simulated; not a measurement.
{"formula": "Ti5Pt6Zn", "space_group": "Immm", "property": "altermagnetism and spin splitting", "method": {"name": "r²SCAN", "program": "dft", "known_error": "Its classing of a given order agreed with a second analysis for all 137 antiferromagnets in our tests, so it is as sure as the calculated order and structure."}, "notes": ["The values leave out spin–orbit coupling.", "The remaining notes are on the crystal's structure and ground state.", "r²SCAN can give a metal moments that are too large, or that the real one lacks, and can choose the wrong order."], "caution": "The crystal's structure or ground state is in some doubt; see the notes after the results.", "structure": {"cell": {"a": 3.986, "b": 7.62, "c": 11.992}, "sites": [["Ti", "2a", 0, 0, 0], ["Ti", "4i", 0, 0, 0.3305], ["Ti", "4j", 0.5, 0, 0.1635], ["Pt", "4h", 0, 0.2447, 0.5], ["Pt", "8l", 0, 0.2512, 0.1675], ["Zn", "2d", 0.5, 0, 0.5]], "relaxed_in": "r²SCAN", "starting_structure": "a calculated one from the Alexandria database"}, "values": {"is_altermagnet": false, "largest_spin_moment_within_a_sphere_μB": 0.74}, "ground_state": {"method": "r²SCAN", "program": "dft", "energy_above_hull_meV_per_atom": 37, "magnetic_order": "antiferromagnetic", "kind_of_order_is_decided_in_this_method": false}, "notes_on_the_results": {"notes": ["In the calculated order, spins are parallel out to 2.83 Å, and opposed in all of the Ti2–Ti3 pairs at 3.81 Å and in none of the Ti3–Ti3 pairs at 3.92 Å. An element's sites are numbered as they come in the structure. The real crystal's pattern can be another.", "It isn't an altermagnet, since a translation takes one spin's atoms to the other's, which makes the two spins' bands the same at every k-point. None of the orders that were searched is one.", "The remaining notes are on the crystal's structure and ground state.", "The magnetic order is undecided, since the lowest states are too close to rank with confidence."]}}